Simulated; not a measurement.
{"property": "core-level binding energies and their shifts (XPS)", "surface": "bare Si₀.₅Ge₀.₅(100), with buckled dimers (p(2×2))", "species": "SiMe2(NMe2)2 (bis(dimethylamino)dimethylsilane), adsorbed whole. 1 of its N is bonded to 1 Si of the surface.", "structure_from": "r²SCAN+rVV10 in our DFT code relaxed it, after a search with a learned potential. It's the lowest structure found in which the adsorbate stays whole, but the search also met a lower product of a reaction. In that functional it lies at -1.72 eV from the clean slab and the free adsorbate.", "series": ["Core levels after adsorption of SiMe2(NMe2)2 on Si₀.₅Ge₀.₅(100), changing how the surface is ended"], "slab": "The slab was cut from the bulk crystal, with 7 atomic layers and an H-capped back. The lowest 2 layers and their H are held. Here its cell has 29 Si, 28 Ge, 34 H, 6 C and 2 N in all, on 1.22 nm², which makes 0.82 of the added species per nm². The alloy is one random arrangement, with each layer half Ge and every dimer Si–Ge, whereas Ge gathers at a real face.", "definition": "A binding energy is the energy that takes one electron out of that atom's core shell, with the other electrons relaxed and the nuclei held, as in the main line of an X-ray photoelectron spectrum (XPS). It counts from the clean face's vacuum level, with the substrate's own lines held where they are on the clean face, as spectra are aligned in practice. A measured spectrum counts from the sample's Fermi level, and so lies several eV lower, so it's the distances between the lines here, the substrate's included, that compare with one. A shift is this line less the other, so that a positive one is a higher binding energy. Its initial-state part is the change in the depth of the shell's Kohn–Sham level without a hole, and its final-state part is the rest, which is negative where the hole is better screened. Satellites, multiplets and vibrations are left out.", "method": "Plane-wave PAW DFT in VASP 6.6.1, in r²SCAN, HSE06 and PBEsol, all on that one structure, with a cutoff of 450 eV, real-space projectors, Gaussian smearing of 0.05 eV, a shifted 2×2 mesh, and the Coulomb kernel cut off across the vacuum. The PAW files are Si_GW, Ge_d, H, C and N_GW. Each energy is the difference of two self-consistent total energies, with and without the hole (ΔSCF). The hole is spherical and has no spin, and the rest of the core is frozen. The runs have no spin. The electron leaves the slab. Our own classical correction turns the thin slab, with a hole in every cell, into a thick solid with one hole. It treats the hole as a charge in a layered dielectric (after Komsa and Pasquarello, Phys. Rev. Lett. 110, 095505, 2013), whose permittivity is the slab's own answer to a field in r²SCAN. With a hole the bands' fillings are held, with few or no empty bands, so VASP's warnings of too few bands and of their order are expected. The energy is minimised until a step gains under 3 meV, or for at most 16 steps (twice, if those still gain over 30), in PBEsol from the ground state's orbitals, and then in each other functional from the last one's. That aims at the state which grows out of the ground state, though where the hole pulls an empty level down, electrons can drift into it. Ge's 3d shell is in the valence, so a hole in its 3p shell stands in for one in 3d. HSE06 took one point of that mesh, plus r²SCAN's change from there to the whole mesh. Charges are Bader's, from critic2, and count the hole's own. They're only a rough guide to a shift, since a hole makes its atom's basin swell, and the border between two atoms of one element moves easily. So a species' gain of Bader electrons overstates what the hole draws from the slab, most of all where its atom is bonded to the surface. A bond here is a distance within about 0.4 Å of the sum of two covalent radii.", "scale": "The calculation gives only differences, so each functional is made to match one measured line of each element, which no shift depends on: Si 2p3/2 at 107.1 eV in SiH4 gas (our estimate from the 107.3 eV that Ozaki et al., 2016 give for Si 2p, which we take for the doublet's centre); N 1s at 405.52 eV in NH3 gas (as given by Jana and Herbert, 2023); C 1s at 290.84 eV in CH4 gas (as given by Wang and Chong, 2025); Ge 3d5/2 at 36.85 eV in GeH4 gas (our estimate from the unresolved doublet's 36.9 eV in Perry and Jolly, 1973, on a later calibration).", "known_errors": "Our lab check was on bare and ended faces of Si, Ge, diamond and SiC, small organic molecules on Si and Ge, and bare III–V faces. r²SCAN missed 31 measured shifts between two lines of one element in one sample by 0.12 eV on average, or 25% of their mean size (HSE06 by 0.12 eV and PBEsol by 0.14 eV), and by 0.6 at most, and had the right sign in 24 of the 25 of 0.2 eV or more. It missed 6 distances between lines of unlike elements by 0.17 eV on average, or 0.06% (HSE06 by 0.16 eV and PBEsol by 0.24 eV), and by 0.3 at most. In a change of those from one species or surface to another it missed by 0.23 eV, or 25% of the changes' mean size. That met our own marks. It had no case like this one, with such a species on this sort of substrate, so these values' errors may be larger. On the molecules by which we chose the PAW files, r²SCAN's shifts differed on average from those of all-electron PySCF, whose whole core relaxes, by 0.18 eV for Si (7%; 6 molecules; 0.11 eV in the final-state part alone), 0.04 eV for N (1%; 8 molecules; 0.02 eV in the final-state part alone), 0.05 eV for C (1%; 10 molecules; 0.03 eV in the final-state part alone) and 0.04 eV for Ge (1%; 5 molecules; 0.10 eV in the final-state part alone). In tests on a few insulators and semiconductors, a line moved by 0.03 eV on average and 0.16 at most with the holes twice as far apart, at the same coverage (21 holes, in PBEsol); by 0.03 eV on average and 0.10 at most with a thicker slab (9 holes, in PBEsol); by 0.01 eV on average and 0.08 at most with a finer k-mesh (15 holes, in PBEsol); by 0.03 eV on average and 0.13 at most with a cutoff of 600 eV and exact projectors (9 holes, in r²SCAN). Between our thin slabs of one compound, the distance of the substrate's own lines from each other varies by up to about 0.4 eV (0.7 in SrTiO₃). No shift of a surface species from a free molecule was checked against measurements, and such a one also has the error of the face's vacuum level. The lines are for this coverage, and include the field of the species in the other cells. In three PBEsol tests outside metals, a quarter of the coverage moved a line by 0.14 to 0.37 eV, or 14 to 27% of the species' change to the vacuum level. A line also depends on its structure: bonds 0.02 Å shorter moved one molecule's Hf 4f by 0.22 eV.", "substrate": {"about": "Its own lines are of a hole on one atom near the clean slab's middle, which is only 4 Å under its outermost atoms, moved by their initial-state shifts to the mean of that element's atoms there.", "binding_energy_eV": {"Si 2p3/2": {"r²SCAN": 104.21, "HSE06": 104.23, "PBEsol": 104.29}, "Ge 3d5/2": {"r²SCAN": 33.92, "HSE06": 33.94, "PBEsol": 33.93}}, "standard_deviation_of_those_atoms'_levels_in_r²SCAN_eV": {"Si": 0.13, "Ge": 0.08}, "electronic_permittivity_in_the_slab's_middle_in_r²SCAN": 13.7, "change_of_the_vacuum_level_from_the_clean_face's_in_r²SCAN_eV": -1.47}, "lines": [{"line": "Si 2p3/2", "atom": "Si1", "which_is": "Si in SiMe2(NMe2)2, bonded to 2 N and 2 C", "atoms_like_it_with_itself": 1, "bond_lengths_ang": {"N": [1.72, 1.88], "C": [1.85, 1.85]}, "height_over_the_clean_face's_outermost_heavy_atom_ang": 2.5, "binding_energy_eV": {"r²SCAN": 106.79, "HSE06": 106.8, "PBEsol": 106.64}, "shifts": [{"from": "the substrate's own line", "eV": {"r²SCAN": 2.58, "HSE06": 2.57, "PBEsol": 2.35}, "initial-state_part_in_r²SCAN_eV": 0.92, "final-state_part_in_r²SCAN_eV": 1.66}, {"from": "free SiMe2(NMe2)2's Si bonded to 2 N and 2 C", "eV": {"r²SCAN": 0.85, "HSE06": 0.83, "PBEsol": 0.73}, "initial-state_part_in_r²SCAN_eV": 2.3, "final-state_part_in_r²SCAN_eV": -1.45}], "in_r²SCAN": {"bader_charge_without_and_with_the_hole_e": [2.9, 2.26], "species'_gain_of_bader_electrons_with_the_hole": 0.16, "correction_for_the_hole's_images_already_included_eV": 3.02}}, {"line": "N 1s", "atom": "N2", "which_is": "N in SiMe2(NMe2)2, bonded to 2 C and Si, and to Si of the surface", "atoms_like_it_with_itself": 1, "bond_lengths_ang": {"C": [1.5, 1.5], "Si": [1.88], "surface Si": [1.97]}, "height_over_the_clean_face's_outermost_heavy_atom_ang": 1.4, "binding_energy_eV": {"r²SCAN": 405.15, "HSE06": 405.18, "PBEsol": 405.14}, "shifts": [{"from": "free SiMe2(NMe2)2's N bonded to 2 C and Si", "eV": {"r²SCAN": 1.49, "HSE06": 1.5, "PBEsol": 1.33}, "initial-state_part_in_r²SCAN_eV": 3.69, "final-state_part_in_r²SCAN_eV": -2.2}], "in_r²SCAN": {"bader_charge_without_and_with_the_hole_e": [-1.59, -1.38], "species'_gain_of_bader_electrons_with_the_hole": 0.21, "correction_for_the_hole's_images_already_included_eV": 2.77}}, {"line": "C 1s", "atom": "C3", "which_is": "C in SiMe2(NMe2)2, bonded to 3 H and N", "atoms_like_it_with_itself": 4, "bond_lengths_ang": {"H": [1.09, 1.1, 1.1], "N": [1.45]}, "height_over_the_clean_face's_outermost_heavy_atom_ang": 5.1, "binding_energy_eV": {"r²SCAN": 291.85, "HSE06": 291.83, "PBEsol": 291.73}, "shifts": [{"from": "free SiMe2(NMe2)2's C bonded to 3 H and N", "eV": {"r²SCAN": 0.81, "HSE06": 0.78, "PBEsol": 0.72}, "initial-state_part_in_r²SCAN_eV": 1.83, "final-state_part_in_r²SCAN_eV": -1.02}], "in_r²SCAN": {"bader_charge_without_and_with_the_hole_e": [0.39, -0.74], "species'_gain_of_bader_electrons_with_the_hole": 0.14, "range_of_the_like_atoms'_initial-state_shifts_from_this_one_eV": [-0.07, 0.07], "correction_for_the_hole's_images_already_included_eV": 3.47}}, {"line": "N 1s", "atom": "N4", "which_is": "N in SiMe2(NMe2)2, bonded to 2 C and Si", "atoms_like_it_with_itself": 1, "bond_lengths_ang": {"C": [1.45, 1.45], "Si": [1.72]}, "height_over_the_clean_face's_outermost_heavy_atom_ang": 4.0, "binding_energy_eV": {"r²SCAN": 404.52, "HSE06": 404.52, "PBEsol": 404.58}, "shifts": [{"from": "free SiMe2(NMe2)2's N bonded to 2 C and Si", "eV": {"r²SCAN": 0.87, "HSE06": 0.84, "PBEsol": 0.77}, "initial-state_part_in_r²SCAN_eV": 2.08, "final-state_part_in_r²SCAN_eV": -1.21}], "in_r²SCAN": {"bader_charge_without_and_with_the_hole_e": [-1.55, -1.34], "species'_gain_of_bader_electrons_with_the_hole": 0.14, "correction_for_the_hole's_images_already_included_eV": 3.31}}, {"line": "C 1s", "atom": "C5", "which_is": "C in SiMe2(NMe2)2, bonded to 3 H and Si", "atoms_like_it_with_itself": 2, "bond_lengths_ang": {"H": [1.09, 1.09, 1.09], "Si": [1.85]}, "height_over_the_clean_face's_outermost_heavy_atom_ang": 1.7, "binding_energy_eV": {"r²SCAN": 289.47, "HSE06": 289.47, "PBEsol": 289.42}, "shifts": [{"from": "free SiMe2(NMe2)2's C bonded to 3 H and Si", "eV": {"r²SCAN": -0.11, "HSE06": -0.13, "PBEsol": -0.21}, "initial-state_part_in_r²SCAN_eV": 1.59, "final-state_part_in_r²SCAN_eV": -1.7}], "in_r²SCAN": {"bader_charge_without_and_with_the_hole_e": [-0.82, -1.48], "species'_gain_of_bader_electrons_with_the_hole": 0.13, "range_of_the_like_atoms'_initial-state_shifts_from_this_one_eV": [0.0, 0.09], "correction_for_the_hole's_images_already_included_eV": 2.85}}, {"line": "Si 2p3/2", "atom": "Si6", "which_is": "surface Si bonded to Si and 2 Ge, and to N of the species", "atoms_like_it_with_itself": 1, "bond_lengths_ang": {"Si": [2.4], "Ge": [2.44, 2.54], "species N": [1.97]}, "height_over_the_clean_face's_outermost_heavy_atom_ang": -0.4, "binding_energy_eV": {"r²SCAN": 104.88, "HSE06": 104.95, "PBEsol": 104.91}, "shifts": [{"from": "the substrate's own line", "eV": {"r²SCAN": 0.68, "HSE06": 0.73, "PBEsol": 0.61}, "initial-state_part_in_r²SCAN_eV": 0.58, "final-state_part_in_r²SCAN_eV": 0.1}], "in_r²SCAN": {"bader_charge_without_and_with_the_hole_e": [0.47, -0.21], "correction_for_the_hole's_images_already_included_eV": 2.48}}], "agreement_of_the_functionals": {"shifts_whose_sign_they_agree_on": 7, "shifts_whose_sign_they_disagree_on": 0, "their_mean_span": "0.14 eV, or 13% of the shifts' mean size"}, "clean_face's_top_atoms'_binding_energies_in_r²SCAN_eV": ["Si bonded to 3 Ge, 0.9 Å deep: 104.36", "Si bonded to Si and 2 Ge, 0.9 Å deep: 104.31", "Si bonded to 2 Si and Ge, 0.9 Å deep: 104.28", "Si bonded to Si and 3 Ge, 1.6 Å deep: 104.17"], "structure": {"about": "In Å, with z along the outward normal. The atoms with lines are numbered, and the rest of the species and the slab's nearest atoms follow.", "cell_ang": [[11.067, 0.0, 0.0], [0.0, 11.067, 0.0], [0.0, 0.0, 26.0]], "atoms": ["Si1 0.00 0.00 0.00", "N2 1.25 0.87 -1.10", "C3 0.94 0.34 2.62", "N4 0.03 0.73 1.55", "C5 -1.67 0.31 -0.75", "Si6 1.68 0.11 -2.87", "H -1.72 0.01 -1.79", "H -2.41 -0.27 -0.20", "H -1.95 1.37 -0.70", "C 0.62 -1.74 0.13", "H -0.12 -2.36 0.64", "H 1.56 -1.81 0.68", "H 0.79 -2.18 -0.85", "C -0.75 1.88 1.94", "H -0.11 2.75 2.16", "H -1.46 2.17 1.16", "H -1.33 1.67 2.85", "H 1.63 1.15 2.88", "H 1.53 -0.53 2.34", "H 0.38 0.09 3.53", "C 0.74 2.26 -1.32", "C 2.51 0.97 -0.30", "H 1.53 2.89 -1.71", "H 0.39 2.68 -0.37", "H -0.09 2.23 -2.02", "H 2.32 1.56 0.60", "H 3.29 1.46 -0.89", "H 2.85 -0.03 -0.03", "Si 2.59 1.94 -4.12", "Ge -0.27 -0.88 -3.96", "Ge 4.28 3.00 -2.64", "Ge 3.48 -1.62 -2.42", "Ge -2.11 -7.04 -2.54", "Ge -1.32 -2.73 -2.58", "Si 0.41 -4.21 -3.42", "Si -0.40 -6.25 -4.17", "Ge -3.00 -8.87 -4.01", "Si 3.81 0.63 -5.63", "Ge 1.07 -2.11 -5.59"]}, "run_times": ["the ground state of a slab in VASP, in PBEsol and then r²SCAN, with its answer to a field (99 atoms): 955 s on 16 vCPUs (AMD EPYC).", "the ground state of a slab in VASP, in PBEsol and then r²SCAN and then HSE06 (99 atoms): 1,435 s on 16 vCPUs (Intel Xeon).", "a core hole of a slab in VASP, in PBEsol and then r²SCAN, 6 runs (99 atoms): 382 to 672 s each on 16 vCPUs (AMD EPYC, Intel Xeon).", "a core hole of a slab in VASP, in PBEsol and then r²SCAN and then HSE06, 6 runs (99 atoms): 666 to 1,693 s each on 16 vCPUs (AMD EPYC, Intel Xeon)."]}